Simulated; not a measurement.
{"formula": "ErFe4Al9Si6", "space_group": "P4_2/nmc", "property": "Mössbauer parameters", "of": {"nucleus": "57Fe"}, "method": {"name": "r²SCAN", "program": "our DFT code", "known_error": "In our tests its isomer shifts missed 37 measured ones by 0.07 mm/s on average, and its splittings were typically a quarter off, but far more in FeSi, FeP and FeSe and where d orbitals are nearly degenerate."}, "notes": ["The parameters are for atoms at rest. Velocities are for the γ ray of 14.41 keV. The splitting has the sign of eQVzz, for the excited level's tabulated quadrupole moment Q of +160 mb (Stone, IAEA, INDC(NDS)-0833, 2021). A site's number counts its element's sites in the structure's order.", "The remaining notes are on the crystal's structure and ground state.", "Er is calculated as trivalent, with its 4f electrons held in the core, so their moment and levels are left out. Its PAW file is pslibrary's, regenerated with an added f projector that was set by agreement with VASP."], "caution": "The crystal's structure or ground state is in some doubt; see the notes after the results.", "values": {"sites": {"Fe1": {"isomer_shift_mm_per_s": 0.21, "quadrupole_splitting_mm_per_s": 0.64, "Vzz_1e21_V_per_m2": 3.53, "asymmetry": 0.75, "Vzz_axis": "at right angles to c"}, "Fe2": {"isomer_shift_mm_per_s": 0.03, "quadrupole_splitting_mm_per_s": -0.29, "Vzz_1e21_V_per_m2": -1.63, "asymmetry": 0.62, "Vzz_axis": "at 51° to its shortest bond (to Si)"}}, "mean_isomer_shift_mm_per_s": 0.12}, "structure": {"origin_choice": 2, "cell": {"a": 8.584, "c": 15.049}, "sites": [["Er", "4d", 0.25, 0.25, 0.1639], ["Fe", "8f", 0.0052, 0.9948, 0.25], ["Fe", "8g", 0.25, 0.0282, 0.4999], ["Al", "4c", 0.75, 0.25, 0.5242], ["Al", "8g", 0.25, 0.068, 0.3394], ["Al", "8g", 0.25, 0.5935, 0.6475], ["Al", "16h", 0.0044, 0.5473, 0.4191], ["Si", "8g", 0.25, 0.0111, 0.8115], ["Si", "8g", 0.25, 0.1127, 0.9704], ["Si", "8g", 0.25, 0.5924, 0.1942]], "relaxed_in": "r²SCAN", "starting_structure": "a measured one from the Crystallography Open Database"}, "ground_state": {"method": "r²SCAN", "program": "our DFT code", "energy_above_hull_meV_per_atom": 0, "magnetic_order_without_4f_moments": "none"}, "notes_on_the_results": {"notes": ["By Löwdin's projections, Fe1's d orbitals hold 7.18 electrons, and dxy + dx²−y² − (dxz + dyz)/2 − dz² is +0.15, with z along the axis of Vzz; Fe2's d orbitals hold 7.24 electrons, and dxy + dx²−y² − (dxz + dyz)/2 − dz² is −0.05, with z along the axis of Vzz. These counts move charge from anions to cations, so they compare only between sites with like neighbours, and to about 0.03 electron. A positive imbalance makes Vzz more positive, but uneven p orbitals, which aren't counted, often outweigh it.", "The isomer shift is against α-iron, at room temperature, from the density at the nucleus by a straight line that is fitted to the measured shifts of 37 sites. Any hyperfine field from the 4f moments of Er is left out.", "The remaining notes are on the crystal's structure and ground state.", "The ground state's bands, in r²SCAN, touch or overlap only slightly, and that functional can close a real gap."]}, "run_times": {"this_property": ["Our DFT code, r²SCAN single point with electric field gradients, 2 runs (80 atoms): 99 s (100 k-points) and 2.0 min (75 k-points) on 16 vCPUs (Intel Xeon).", "Our DFT code, r²SCAN single point (80 atoms, 96 k-points): 83 s on 16 vCPUs (AMD EPYC).", "Together these used 81 vCPU-minutes."]}}